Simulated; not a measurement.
{"material": "amorphous SiO₂/largely crystalline HfO₂ with an oxide layer of 75% Ba and 25% W", "family": "dipole layers between amorphous silica and largely crystalline hafnia", "design": {"dopant": "W", "codopant": "Ba", "share": 75}, "added_cations_1e14_per_cm2": {"Ba": 5.44, "W": 1.81}, "method": "Learned potentials made this structure. NEP89 quenched the two films, and PET-MAD relaxed them, and then, with every mass set to 25 u, melted the middle of the stack at 5000 K, held it at 3200 K for 4.5 ps, cooled it to 1400 K in 9 ps and then to 100 K, and relaxed it. r²SCAN at 500 eV (PAW, Γ point, dipole correction) then relaxed it for up to 12 steps, towards 0.12 eV/Å. Atoms tagged 0 stayed where the potentials put them, and those tagged 2 moved as one body. The undoped stacks' and crystalline oxides' values were calculated beforehand in the DFT code, with the same PAW files. A threshold shift is the vacuum step of a blank, which is the same stack with a layer of HfO₂, less this stack's.", "check_against_measurements": "This method missed its check: for six elements, differences between mean shifts were 0.32 V off, where 0.25 was allowed and predicting no change gives 0.44. That supports a large change's direction, and not its size. The other quantities are unchecked. No measured shift was compared for Ba. No measured shift was compared for W.", "limits": "There is no silicon channel, gate metal or fixed charge, and the layer was put at the interface by hand. The potentials have no explicit long-range electrostatics. PET-MAD's energies favour large dipoles more than r²SCAN's do, so it probably exaggerates differences between layers. The slab's free faces can set its gap. The melt's height is fixed by an assumed volume for each oxide, which the added thickness mostly repeats.", "note": "This is one small glass. Its step scatters from glass to glass by 0.6 to 1.2 V, depending on the layer, so only the mean of many is a prediction. A state's shares are as the DFT code divides it among the atoms, and another division would give other shares.", "zero_of_the_shifts": "The blank only adds HfO₂ to HfO₂, which should shift nothing, yet its vacuum step lies 0.26 ± 0.05 V from that of the stack with no layer, for an unknown cause. So the zero of these shifts is unsure by about that much, and those from the blank were mostly more negative than the measured ones.", "threshold_shift_of_all_cells_V": {"mean": -1.109, "standard_error": 0.077, "cells": 126, "mean_from_the_stack_with_no_layer": -0.844}, "r2SCAN": {"vacuum_step_hafnia_less_silica_eV": -0.317, "slab_gap_eV": 3.411, "highest_filled_state_shares": {"O": 0.96, "Si": 0.0, "Hf": 0.03, "Ba": 0.01, "W": 0.0}, "lowest_empty_state_shares": {"O": 0.39, "Si": 0.01, "Hf": 0.06, "Ba": 0.0, "W": 0.54}, "threshold_shift_V": -1.022, "largest_force_left_eV_per_angstrom": 0.103, "dopants": {"Ba": {"effective_coordination_number": 6.17, "oxygen_bond_angstrom": 2.751, "share_of_its_oxygens_on_Si": 0.58, "share_of_its_oxygens_on_Hf": 0.47}, "W": {"effective_coordination_number": 4.52, "oxygen_bond_angstrom": 1.848, "share_of_its_oxygens_on_Si": 0.27, "share_of_its_oxygens_on_Hf": 0.45}}, "Si_O_Si_bridges": 41, "oxygens_on_one_Si": 14, "O_O_bonds": 0}, "structure_from_the_learned_potentials": {"cell_angstrom": [10.5, 10.5, 30.0], "elements": "O Si O O O O Si O O O Si O O O Si O O Si O Si O Si O O O Si O Si Si O Si Si O O O O Si O O O O O Si O O O O O Si Si Si Si O O O O O O O O Si O O Si Si Si O O Si O Si O Hf O O O Hf Hf Hf O O O Hf Hf O O O Hf Hf O O Hf O O O O Hf O O Hf Hf Hf O O O O O O Hf O Hf O O O O O Hf O Hf Hf O Hf O Hf O O O O O O Hf O Hf O O O O O Hf Hf O O O O O O Ba O Ba O Ba O O O W O Ba W Ba Ba O O O O", "tags": "10101111011001011011101010001011110111000010000100101010010000010110110022222221112212211212111112211222112221112121212121212121221122121211121111111111111111111111", "positions_angstrom": [[9.463, 0.352, 10.084], [9.276, 6.598, 8.934], [10.441, 0.186, 12.67], [2.996, 5.014, 5.217], [7.386, 0.971, 11.52], [9.781, 8.78, 14.294], [9.602, 7.122, 14.386], [8.098, 4.342, 12.339], [1.563, 6.036, 6.948], [8.524, 6.25, 10.347], [10.434, 10.023, 11.114], [9.256, 2.443, 7.502], [2.486, 1.594, 8.941], [5.938, 8.335, 18.488], [8.118, 1.306, 7.39], [1.436, 10.05, 10.447], [6.345, 5.807, 13.7], [5.619, 5.34, 8.488], [3.404, 1.1, 11.217], [2.737, 0.348, 9.942], [8.515, 6.938, 15.587], [3.418, 9.474, 7.471], [2.815, 2.413, 13.345], [8.483, 7.932, 8.416], [4.427, 3.439, 16.874], [4.455, 5.193, 5.92], [5.246, 6.572, 5.558], [1.819, 4.564, 6.284], [3.648, 2.016, 17.041], [4.248, 5.209, 7.578], [0.789, 0.884, 16.625], [0.107, 3.379, 10.352], [0.451, 6.362, 14.703], [10.454, 4.823, 11.183], [0.328, 7.123, 8.88], [6.864, 8.442, 13.34], [0.562, 9.71, 13.877], [1.118, 2.467, 11.187], [0.644, 3.569, 8.789], [4.739, 2.2, 7.634], [10.146, 8.079, 6.506], [4.772, 8.794, 6.895], [9.04, 5.491, 11.731], [6.522, 4.073, 7.969], [7.016, 1.912, 6.356], [3.622, 9.763, 9.074], [6.17, 6.789, 8.016], [9.927, 8.539, 11.207], [5.922, 2.996, 6.878], [5.887, 7.631, 6.642], [8.227, 1.438, 10.264], [8.675, 8.676, 6.99], [2.072, 1.918, 16.596], [8.685, 10.321, 7.039], [9.067, 2.853, 10.277], [0.257, 4.085, 6.181], [2.465, 3.141, 6.806], [9.18, 6.606, 12.865], [2.119, 8.528, 7.324], [7.323, 1.287, 8.805], [10.026, 3.853, 7.635], [3.101, 0.407, 6.738], [5.366, 3.873, 5.618], [4.565, 4.744, 11.414], [0.922, 7.451, 7.387], [6.719, 4.312, 13.212], [5.597, 3.77, 12.18], [9.201, 5.213, 8.035], [2.657, 2.512, 11.801], [5.296, 5.316, 10.049], [3.167, 1.871, 7.486], [7.318, 8.254, 6.152], [9.887, 2.398, 23.253], [8.532, 9.402, 24.714], [3.282, 5.898, 24.724], [8.532, 5.897, 24.715], [9.9, 5.897, 23.247], [7.231, 4.145, 24.353], [9.9, 9.399, 23.245], [4.582, 9.383, 21.178], [0.938, 10.341, 17.948], [4.663, 2.321, 21.228], [1.985, 7.647, 24.354], [7.237, 7.648, 24.345], [3.747, 1.682, 18.638], [8.474, 0.662, 22.764], [6.082, 2.4, 24.782], [6.486, 3.769, 16.426], [2.409, 6.854, 20.843], [3.224, 4.14, 22.773], [4.654, 8.501, 12.006], [1.978, 0.65, 24.361], [9.782, 1.471, 16.577], [9.934, 9.496, 21.09], [6.897, 1.839, 17.296], [0.948, 7.679, 19.678], [3.773, 0.753, 20.483], [0.83, 2.398, 24.783], [5.753, 4.146, 22.969], [5.736, 10.448, 17.615], [8.817, 2.466, 18.173], [4.648, 5.898, 23.251], [0.504, 4.145, 22.97], [6.092, 5.903, 24.773], [2.06, 5.05, 20.126], [0.37, 2.291, 18.778], [3.236, 7.65, 22.769], [5.752, 0.652, 22.969], [4.636, 2.399, 23.26], [8.719, 7.487, 18.47], [0.435, 0.57, 20.024], [4.47, 6.221, 21.133], [6.093, 9.396, 24.775], [4.55, 0.908, 16.23], [5.763, 7.65, 22.957], [8.859, 0.59, 19.271], [7.231, 0.651, 24.352], [6.299, 5.663, 17.112], [4.647, 9.4, 23.253], [5.636, 7.838, 20.375], [3.274, 2.401, 24.742], [9.031, 7.749, 20.426], [8.475, 4.139, 22.765], [0.769, 3.523, 20.34], [0.841, 5.902, 24.778], [2.117, 9.942, 20.121], [3.281, 9.401, 24.725], [9.54, 4.261, 19.28], [0.504, 0.652, 22.97], [3.223, 0.662, 22.774], [7.239, 7.456, 17.103], [5.878, 0.453, 19.601], [1.979, 4.145, 24.36], [8.524, 2.4, 24.733], [1.7, 7.867, 17.062], [0.514, 7.649, 22.96], [6.941, 9.43, 16.411], [8.487, 7.65, 22.76], [7.531, 0.594, 20.68], [8.19, 4.527, 20.72], [7.403, 2.813, 20.014], [0.84, 9.395, 24.776], [1.909, 1.916, 20.712], [9.776, 5.925, 21.178], [3.262, 3.858, 11.038], [7.36, 9.006, 20.744], [3.788, 0.125, 13.804], [6.811, 3.329, 14.494], [4.661, 4.15, 19.546], [8.403, 3.944, 16.931], [0.071, 5.783, 17.145], [1.864, 9.003, 13.349], [4.167, 6.019, 12.31], [9.839, 2.349, 21.209], [2.243, 8.774, 18.435], [0.943, 0.093, 15.193], [1.693, 7.034, 11.915], [5.352, 7.457, 13.305], [7.209, 8.938, 10.785], [8.041, 0.477, 14.502], [7.167, 6.225, 20.435], [4.525, 7.944, 14.746], [3.718, 9.624, 17.879], [3.481, 7.594, 19.36]]}, "structure_after_r2SCAN": {"cell_angstrom": [10.5, 10.5, 30.0], "elements": "O Si O O O O Si O O O Si O O O Si O O Si O Si O Si O O O Si O Si Si O Si Si O O O O Si O O O O O Si O O O O O Si Si Si Si O O O O O O O O Si O O Si Si Si O O Si O Si O Hf O O O Hf Hf Hf O O O Hf Hf O O O Hf Hf O O Hf O O O O Hf O O Hf Hf Hf O O O O O O Hf O Hf O O O O O Hf O Hf Hf O Hf O Hf O O O O O O Hf O Hf O O O O O Hf Hf O O O O O O Ba O Ba O Ba O O O W O Ba W Ba Ba O O O O", "tags": "10101111011001011011101010001011110111000010000100101010010000010110110022222221112212211212111112211222112221112121212121212121221122121211121111111111111111111111", "positions_angstrom": [[9.391, 0.239, 10.026], [9.276, 6.598, 8.934], [10.501, 0.165, 12.533], [2.996, 5.014, 5.217], [7.394, 0.938, 11.528], [9.955, 8.775, 14.16], [9.807, 7.128, 14.239], [8.101, 4.323, 12.206], [1.563, 6.036, 6.948], [8.497, 6.237, 10.317], [10.429, 9.942, 11.018], [9.256, 2.443, 7.502], [2.486, 1.594, 8.941], [6.262, 8.405, 18.271], [8.118, 1.306, 7.39], [1.375, 10.038, 10.277], [6.345, 5.556, 13.806], [5.619, 5.34, 8.488], [3.374, 1.035, 11.205], [2.708, 0.328, 9.914], [8.814, 6.874, 15.482], [3.418, 9.474, 7.471], [2.889, 2.395, 13.326], [8.483, 7.932, 8.416], [4.729, 3.492, 16.582], [4.455, 5.193, 5.92], [5.246, 6.572, 5.558], [1.819, 4.564, 6.284], [3.99, 2.052, 16.771], [4.248, 5.209, 7.578], [1.105, 0.904, 16.388], [0.12, 3.338, 10.341], [0.72, 6.429, 14.416], [10.461, 4.8, 11.115], [0.328, 7.123, 8.88], [7.02, 8.13, 13.309], [0.718, 9.698, 13.692], [1.13, 2.453, 11.2], [0.644, 3.569, 8.789], [4.739, 2.2, 7.634], [10.146, 8.079, 6.506], [4.772, 8.794, 6.895], [9.061, 5.471, 11.664], [6.522, 4.073, 7.969], [7.016, 1.912, 6.356], [3.622, 9.763, 9.074], [6.17, 6.789, 8.016], [9.942, 8.458, 11.151], [5.922, 2.996, 6.878], [5.887, 7.631, 6.642], [8.223, 1.377, 10.253], [8.675, 8.676, 6.99], [2.423, 1.882, 16.318], [8.685, 10.321, 7.039], [9.106, 2.761, 10.273], [0.257, 4.085, 6.181], [2.465, 3.141, 6.806], [9.246, 6.542, 12.811], [2.119, 8.528, 7.324], [7.323, 1.287, 8.805], [10.026, 3.853, 7.635], [3.101, 0.407, 6.738], [5.366, 3.873, 5.618], [4.597, 4.64, 11.384], [0.922, 7.451, 7.387], [6.774, 4.15, 13.116], [5.649, 3.634, 12.074], [9.201, 5.213, 8.035], [2.674, 2.464, 11.793], [5.295, 5.306, 10.046], [3.167, 1.871, 7.486], [7.318, 8.254, 6.152], [10.257, 2.47, 22.975], [8.902, 9.473, 24.436], [3.651, 5.969, 24.446], [8.902, 5.969, 24.437], [10.27, 5.968, 22.968], [7.6, 4.217, 24.075], [10.269, 9.47, 22.967], [4.943, 9.455, 20.91], [1.246, 10.372, 17.706], [5.04, 2.384, 20.95], [2.355, 7.719, 24.076], [7.607, 7.72, 24.067], [4.096, 1.747, 18.367], [8.843, 0.733, 22.485], [6.452, 2.471, 24.504], [6.804, 3.808, 16.208], [2.765, 6.908, 20.57], [3.593, 4.212, 22.494], [4.813, 8.319, 11.987], [2.347, 0.721, 24.083], [10.115, 1.522, 16.332], [10.303, 9.567, 20.821], [7.22, 1.919, 17.073], [1.315, 7.74, 19.392], [4.128, 0.825, 20.219], [1.199, 2.47, 24.505], [6.122, 4.217, 22.691], [6.062, 10.481, 17.383], [9.172, 2.55, 17.914], [5.017, 5.97, 22.973], [0.874, 4.217, 22.692], [6.462, 5.975, 24.495], [2.424, 5.121, 19.812], [0.732, 2.36, 18.496], [3.606, 7.722, 22.491], [6.121, 0.724, 22.691], [5.005, 2.471, 22.982], [9.062, 7.536, 18.248], [0.787, 0.646, 19.772], [4.819, 6.279, 20.861], [6.463, 9.468, 24.497], [4.917, 0.954, 15.971], [6.132, 7.721, 22.679], [9.207, 0.679, 19.021], [7.6, 0.722, 24.074], [6.633, 5.662, 17.048], [5.017, 9.471, 22.975], [5.994, 7.902, 20.154], [3.643, 2.472, 24.464], [9.382, 7.824, 20.193], [8.844, 4.21, 22.486], [1.134, 3.592, 20.05], [1.21, 5.973, 24.499], [2.47, 10.018, 19.852], [3.651, 9.472, 24.447], [9.884, 4.325, 18.998], [0.873, 0.724, 22.692], [3.592, 0.733, 22.496], [7.544, 7.476, 16.95], [6.231, 0.52, 19.344], [2.349, 4.217, 24.082], [8.894, 2.471, 24.454], [2.067, 7.954, 16.771], [0.884, 7.72, 22.682], [7.264, 9.452, 16.191], [8.857, 7.722, 22.482], [7.874, 0.674, 20.424], [8.543, 4.609, 20.451], [7.766, 2.896, 19.759], [1.209, 9.467, 24.498], [2.271, 2.0, 20.436], [10.148, 5.982, 20.9], [3.282, 3.792, 10.989], [7.722, 9.083, 20.488], [3.933, 0.042, 13.724], [7.021, 3.108, 14.312], [5.014, 4.22, 19.257], [8.75, 3.972, 16.601], [0.431, 5.863, 16.943], [1.987, 9.015, 13.062], [4.239, 5.866, 12.355], [10.215, 2.417, 20.93], [2.58, 8.836, 18.175], [1.214, 0.058, 14.981], [1.792, 6.832, 11.985], [5.453, 7.276, 13.322], [7.229, 8.864, 10.828], [8.287, 0.645, 14.42], [7.534, 6.316, 20.211], [4.654, 7.881, 14.736], [4.056, 9.693, 17.619], [3.823, 7.661, 19.096]]}, "run_times": ["melt and quench of 2 cells with the learned potential PET-MAD, 64 runs (164 atoms): 1,806 to 5,911 s each on 4 vCPUs (AMD EPYC, Intel Xeon).", "r²SCAN relaxation, 127 runs (164 atoms): 127 to 850 s each on 16 vCPUs (AMD EPYC, Intel Xeon).", "HSE06 single point, 4 runs (164 atoms): 457 to 719 s each on 16 vCPUs (AMD EPYC)."]}